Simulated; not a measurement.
{"formula": "Zr3PtC", "space_group": "Cmcm", "property": "Bader charges", "method": {"name": "r²SCAN, with Bader's analysis of the density", "program": "our DFT code", "known_error": "In our tests on over 100 crystals, our DFT code's and VASP's mean charges of an element differed by 0.01 e in the median, and by about 0.3 e at most, in perchlorates, where our DFT code's match a calculation with all the electrons."}, "notes": ["Sites are numbered by element in the order of the structure's list, and are given only where an element's atoms differ by 0.05 e or more.", "A Bader charge is not an oxidation state: in a salt it's usually smaller, and in an alloy it also counts how the atoms share the space.", "Our own script averages the atoms' charges, and gives any maximum of the density on a bond between two like atoms of a non-metal or metalloid to those atoms.", "Electrons between the atoms, as in an electride, count as an atom's unless the density has a maximum there.", "The values leave out spin–orbit coupling."], "values": {"mean_charges_e": {"Zr": 1.53, "Pt": -2.37, "C": -2.22}, "charges_of_unlike_sites_e": {"Zr1": 1.4, "Zr2": 1.6}, "mean_basin_volumes_Å3": {"Zr": 14.8, "Pt": 29.0, "C": 15.1}}, "structure": {"cell": {"a": 3.37, "b": 11.694, "c": 8.983}, "sites": [["Zr", "4c", 0, 0.0588, 0.25], ["Zr", "8f", 0, 0.3721, 0.0594], ["Pt", "4c", 0, 0.7481, 0.25], ["C", "4a", 0, 0, 0]], "relaxed_in": "r²SCAN", "starting_structure": "a calculated one from the Alexandria database"}, "ground_state": {"method": "r²SCAN", "program": "our DFT code", "energy_above_hull_meV_per_atom": 0, "magnetic_order": "none"}, "run_times": {"this_property": ["Our DFT code, r²SCAN single point with Bader charges (10 atoms, 576 k-points): 38 s on 4 vCPUs (AMD EPYC)."]}}